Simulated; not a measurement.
{"formula": "Ti2MnFePt2Ga2", "space_group": "P-4m2", "property": "optical response and colour of a metal", "method": {"name": "r²SCAN", "program": "dft", "known_error": "In our tests on 21 metals, its reflectance near 633 nm missed the measured one by 4 percentage points in the median, but by 19 to 28 in copper, TiN and AuAl₂, and in an earlier test by 38 in VN."}, "notes": ["The spectrum is that of independent particles, without local fields or spin–orbit coupling. The free electrons' damping isn't calculated, but taken as 0.1 eV. The transitions between bands are smeared by 0.1 eV, and their lifetimes, which would smooth peaks and dips, are left out.", "A reflectance is a flat surface's at normal incidence, and the colour is that of its mirror reflection in daylight. They and ε are means over polarisations. The film is free-standing and has that mean ε, and the sunlight is AM1.5G. The sphere is far smaller than the wavelength, and a value for a range is a mean over photon energy.", "These are the figures of the magnetic order that is given, and can change much with that order. The plasma energy and colour can be far off if the moments are false.", "The lowest plasmon is taken as the first energy at which ε₁ rises through zero with an ε₂ under 2, or under 5 if that zero is sharp. The strongest peak of energy loss can lie far higher. Over 8 eV ε₁ often grazes zero, so the plasmon can be many eV wide, and another zero could have counted. Its energy hasn't been tested against measurement.", "The remaining notes are on the crystal's structure and ground state.", "r²SCAN puts the magnetic metals Cr, Fe and Co too low in energy beside many of their compounds, so one that has been made can seem unstable, most of all where that element is among its competing phases.", "r²SCAN can give a metal moments that are too large, or that the real one lacks, and can choose the wrong order."], "structure": {"cell": {"a": 4.268, "c": 6.345}, "sites": [["Ti", "2g", 0, 0.5, 0.2612], ["Mn", "1a", 0, 0, 0], ["Fe", "1c", 0.5, 0.5, 0.5], ["Pt", "1b", 0.5, 0.5, 0], ["Pt", "1d", 0, 0, 0.5], ["Ga", "2g", 0, 0.5, 0.7441]], "relaxed_in": "r²SCAN", "starting_structure": "a calculated one from the Open Quantum Materials Database"}, "values": {"unscreened_plasma_energy_of_free_electrons_eV": 2.49, "least_unscreened_plasma_energy_over_polarisations_eV": 2.43, "polarisation_of_plasmon_and_onset": "none, as they are those of the mean ε", "lowest_plasmon_eV": 15.27, "interband_onset_eV": null, "reflectance_percent": {"450 nm": 50, "550 nm": 50, "633 nm": 50, "650 nm": 50}, "permittivity_at_633_nm": {"ε1": 8.3, "ε2": 21}, "interband_ε2": {"0.5 eV": 42, "0.75 eV": 39, "1 eV": 28, "1.25 eV": 28, "1.5 eV": 23, "2 eV": 20, "3 eV": 16, "5 eV": 11}, "colour_CIELAB": {"L*": 76, "a*": -1, "b*": 0, "C*": 1}, "sunlight_absorbed_by_an_opaque_piece_percent": 47, "daylight_through_a_10_nm_film_percent": 21, "width_of_hyperbolic_range_eV": 0.0, "absorption_of_a_small_sphere_in_water_um2_per_um3": {"400 to 700 nm": 12, "700 to 1350 nm": 4.6}, "mean_interband_ε2_from_800_to_2500_nm": 31}, "ground_state": {"method": "r²SCAN", "program": "dft", "energy_above_hull_meV_per_atom": 88, "magnetic_order": "ferrimagnetic"}, "notes_on_the_results": {"notes": ["The free electrons' plasma energy is 2.49 eV (2.5 across c and 2.4 along c). The mean ε₁ first rises through zero at 0.41 eV, but with an ε₂ of 52 that is too damped to count as a plasmon. The lowest zero that is sharp, or has little loss, is the plasmon at 15.27 eV.", "The mean ε₂ of the transitions between bands is already over 1 at 0.3 eV, the lowest energy that is looked at, so no onset is given. A clear window, in which it stays under 1 just above the plasmon, is looked for only where the plasmon lies under 5 eV.", "At 633 nm, depending on the polarisation, it reflects 50% across c and 48% along c, a contrast of 2 points.", "The absorption of a small sphere of it in water has no strong, clear peak between 0.5 and 5 eV, but rises to 47 μm² per μm³ by 5 eV. The sphere's plasmon needs ε₁ near −3.5 and a small ε₂.", "From 4.34 eV to 4.62 eV, ε₁ is negative for one polarisation and positive for another, and that is the widest of several such stretches. But to count as hyperbolic it has to be larger in size than ε₂ in both, and no such range is 0.05 eV wide. Within that stretch it comes nearest at 4.45 eV, where ε is 0.55 + 13i across c and −0.55 + 13i along c."]}, "run_times": {"this_property": ["r²SCAN single point with independent-particle optics (8 atoms, 720 k-points, 180-point k-mesh for the optics, 128 bands, k·p interpolation between the k-points, spin-polarised): 2.6 min on 4 vCPUs (AMD EPYC)."]}}